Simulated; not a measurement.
{"formula": "CsCuZrS3", "space_group": "Cmcm", "property": "relaxed structure and ground state", "method": {"name": "r²SCANh", "program": "dft", "in_general": "The crystal is relaxed with density functional theory in a plane-wave PAW code, using r²SCANh, a hybrid of r²SCAN with a tenth of exact exchange, with spin. DFT starts from a learned potential's guess (PET-MAD or PET-OMat) where that lies near the starting structure, and from the starting structure too where the guess goes far. A few collinear magnetic orders are tried wherever a moment survives, and the relaxation keeps the starting symmetry unless such an order lowers it. All this is at 0 K, for perfectly ordered crystals, without zero-point energy, spin–orbit coupling, a Hubbard U or long-range dispersion forces. Here r²SCAN relaxes each crystal first and searches its magnetic orders. r²SCANh then relaxes it again on a coarser k-mesh, and its energy is corrected to the usual mesh by the change that r²SCAN shows between the two. That leaves an error of about 2 meV per atom in an insulator, and up to 20 in a metal. Where both functionals give a crystal no moments and a gap of over 0.15 eV, and r²SCAN shows that the coarser mesh displaces its structure, that is corrected in the same way."}, "structure": {"cell": {"a": 3.786, "b": 15.492, "c": 9.85}, "sites": [["Cs", "4c", 0, 0.258, 0.25], ["Cu", "4c", 0, 0.5342, 0.25], ["Zr", "4a", 0, 0, 0], ["S", "4c", 0, 0.9461, 0.25], ["S", "8f", 0, 0.3901, 0.5511]], "relaxed_in": "r²SCANh", "starting_structure": "a calculated one from the Alexandria database", "before_relaxation": {"space_group": "Cmcm", "cell": {"a": 3.808, "b": 15.649, "c": 9.885}, "sites": [["Cs", "4c", 0, 0.2571, 0.25], ["Cu", "4c", 0, 0.532, 0.25], ["Zr", "4a", 0, 0, 0], ["S", "4c", 0, 0.9441, 0.25], ["S", "8f", 0, 0.3905, 0.5526]]}}, "values": {"volume_Å3_per_atom": 24.07, "density_g_per_cm3": 4.41, "formation_energy_eV_per_atom": -1.541, "band_gap_eV": 1.48, "least_direct_gap_eV": 1.48, "magnetic_order": "none"}, "notes_on_the_results": {"notes": ["Relaxed CsCuZrS₃: space group Cmcm, 12 atoms in the primitive cell, 24.07 Å³ per atom, 4.41 g/cm³", "Neighbours: Cs has 8 S (2 at 3.47, 4 at 3.56 and 2 at 3.60 Å). Cu has 4 S (2 at 2.28 and 2 at 2.33 Å) and 4 Zr at 3.15 Å [CuS₄ tetrahedron, angles 107 to 118°]. Zr has 6 S (4 at 2.59 and 2 at 2.60 Å) and 4 Cu at 3.15 Å [ZrS₆ octahedron, angles 86 to 94°]. S1 has 2 Cu at 2.33 Å (108° apart), 2 Zr at 2.60 Å and 2 Cs at 3.47 Å. S2 has 1 Cu at 2.28 Å, 2 Zr at 2.59 Å and 3 Cs (2 at 3.56 and 1 at 3.60 Å). The shortest Cs–Cs distance is 3.79 Å, Cu–Cu 3.79 Å, Zr–Zr 3.79 Å and Cs–Cu 3.95 Å.", "Formation energy: −1.541 eV per atom, from bcc Cs (space group Im-3m), fcc Cu (space group Fm-3m), ω-Zr (space group P6/mmm; r²SCANh puts this form 13 meV per atom lower than hcp Zr) and orthorhombic S₈ (space group Fddd).", "Magnetism: no moments. No lower state with moments came from a search in r²SCAN, or from a start with high spins in r²SCANh.", "r²SCAN had relaxed the crystal to 24.13 Å³ per atom.", "Band gap (r²SCANh): 1.48 eV, direct, at Γ. On this structure r²SCAN's gap is 0.89 eV, and direct."]}, "run_times": {"this_calculation": ["The learned potential PET-MAD, first guess at the structure, which DFT may not use (12 atoms): 10 s on 4 vCPUs (Intel Xeon).", "r²SCAN single point, 5 runs (12 atoms): from 6 s (48 k-points) to 21 s (160 k-points) on 4 vCPUs, summing to 71 s.", "r²SCAN relaxation (12 atoms, 81 k-points, 4 steps): 9 s on 16 vCPUs (AMD EPYC).", "r²SCANh single point, 3 runs (12 atoms): from 17 s (81 k-points) to 79 s (48 k-points, spin-polarised) on 16 vCPUs, summing to 2.2 min.", "r²SCANh single point, 2 runs (12 atoms, 48 k-points): 2.0 min and 4.4 min (spin-polarised) on 16 vCPUs (Intel Xeon).", "PBEsol+U single point (12 atoms, 10 k-points, spin-polarised): 12 s on 4 vCPUs (Intel Xeon Platinum 8488C).", "r²SCANh relaxation (12 atoms, 48 k-points, 4 steps): 69 s on 16 vCPUs (AMD EPYC).", "r²SCAN single point with band energies (12 atoms, 80 k-points, bands at 99 k-points): 9 s on 16 vCPUs (AMD EPYC).", "r²SCAN single point with band energies (12 atoms, 80 k-points, bands at 8 k-points): 9 s on 4 vCPUs (AMD EPYC).", "r²SCANh single point with band energies (12 atoms, 81 k-points, bands at 3 k-points): 35 s on 16 vCPUs (AMD EPYC).", "Together these used 3.0 vCPU-hours."]}}